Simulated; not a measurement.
{"formula": "ScRuSb2", "space_group": "P4/nmm", "property": "relaxed structure and formation energy", "method": {"name": "r²SCAN", "program": "dft", "known_error": "On compounds other than oxides and halides in our tests, it missed measured formation enthalpies by 0.06 eV per atom and volumes by 1.6% on average. Its competing phases and elements may have used any of our builds. Put on one zero, their energies agreed within 0.13 meV per atom in nine of ten, but about one magnetic run in fifty ended in another state."}, "notes": ["A learned potential took the relaxation's first steps, and DFT finished it. No distortion of lower symmetry was looked for, except any that an order of spins or orbitals brings, so the crystal may be unstable against one.", "The values with spin–orbit coupling rest on a further run, with no atom moved. All the others leave it out.", "The hull is built from a list of measured and predicted phases of these elements, in the same method. Most of those were relaxed by a learned potential and then loosely by DFT, which in a few left the potential's cell as it was.", "In our tests the cohesive energies of 22 transition metals missed by 0.4 eV per atom on average, and a compound carries its elements' errors in proportion.", "The states at the Fermi level are averaged over about 0.1 eV.", "A label such as Sb1 counts that element's sites, in the structure's order.", "The formation energy is relative to hcp Sc (ferromagnetic in r²SCAN, unlike the real metal; the moments lower that metal by about 40 meV per Sc atom), hcp Ru and rhombohedral Sb.", "Our list of phases has no other structure of this formula, so none was compared."], "values": {"formation_energy_eV_per_atom": -0.569, "energy_above_hull_meV_per_atom": 122, "cohesive_energy_eV_per_atom": 4.42, "band_gap_eV": 0.0, "states_at_fermi_level_per_eV_per_atom": 0.37, "unenhanced_sommerfeld_coefficient_mJ_per_K2_per_mol_of_atoms": 0.86, "density_g_per_cm3": 7.67, "volume_Å3_per_atom": 21.09, "magnetic_order": "none", "formation_energy_with_spin_orbit_eV_per_atom": -0.566, "band_gap_with_spin_orbit_eV": 0.0, "states_at_fermi_level_with_spin_orbit_per_eV_per_atom": 0.37, "dimensions_of_bonding": 3, "is_polar": false, "nearest_neighbours_Å": {"Ru–Sb": 2.61, "Sc–Ru": 3.04, "Sb–Sb": 3.06}, "neighbours": {"Sc": "4 Ru at 3.04 Å and 8 Sb (4 at 3.13 and 4 at 3.21 Å)", "Ru": "4 Sb at 2.61 Å, 4 Sc at 3.04 Å and 4 Ru at 3.06 Å [distorted cuboctahedron]", "Sb1": "4 Sb at 3.06 Å and 4 Sc at 3.21 Å", "Sb2": "4 Ru at 2.61 Å and 4 Sc at 3.13 Å"}, "lowest_mixture_of_other_formulas": [{"formula": "RuSb2", "space_group": "Pnnm", "share_of_atoms": 0.375, "formation_energy_eV_per_atom": -0.286, "structure_is_from": "the Materials Project"}, {"formula": "ScSb", "space_group": "Fm-3m", "share_of_atoms": 0.375, "formation_energy_eV_per_atom": -1.121, "structure_is_from": "the Materials Project"}, {"formula": "ScRu2Sb", "space_group": "Fm-3m", "share_of_atoms": 0.25, "formation_energy_eV_per_atom": -0.658, "structure_is_from": "the Materials Project"}], "energy_above_that_mixture_meV_per_atom": 122}, "structure": {"origin_choice": 2, "cell": {"a": 4.324, "c": 9.025}, "sites": [["Sc", "2c", 0.25, 0.25, 0.2369], ["Ru", "2a", 0.75, 0.25, 0], ["Sb", "2b", 0.75, 0.25, 0.5], ["Sb", "2c", 0.25, 0.25, 0.8378]], "relaxed_in": "r²SCAN", "before_relaxation": {"source": "a calculated one from the Alexandria database", "space_group": "P4/nmm", "origin_choice": 2, "cell": {"a": 4.341, "c": 9.04}, "sites": [["Sc", "2c", 0.25, 0.25, 0.2326], ["Ru", "2a", 0.75, 0.25, 0], ["Sb", "2b", 0.75, 0.25, 0.5], ["Sb", "2c", 0.25, 0.25, 0.834]]}}, "notes_on_the_results": {"notes": ["No lower state came from starting with parallel or opposed spins."]}, "run_times": {"relaxation_and_ground_state": ["The learned potential PET-MAD, first guess at the structure, which DFT may not use (8 atoms): 14 s on 4 vCPUs (AMD EPYC).", "r²SCAN single point, 10 runs: from 10 s (8 atoms, 512 k-points) to 33 s (16 atoms, 98 k-points, spin-polarised, light settings) on 4 vCPUs, summing to 2.6 min.", "r²SCAN single point, 2 runs (16 atoms, spin-polarised, light settings): 9 s (100 k-points) and 12 s (96 k-points) on 16 vCPUs (AMD EPYC).", "r²SCAN relaxation (8 atoms, 216 k-points, 6 steps): 27 s on 4 vCPUs (Intel Xeon).", "r²SCAN relaxation (8 atoms, 512 k-points, 6 steps): 13 s on 16 vCPUs (Intel Xeon).", "r²SCAN single point with band energies (8 atoms, 294 k-points, bands at 144 k-points): 5 s on 16 vCPUs (AMD EPYC).", "r²SCAN single point with density of states (8 atoms, 128 k-points, 1,024-point k-mesh for the density of states): 18 s on 4 vCPUs (Intel Xeon).", "r²SCAN+SOC single point with density of states (8 atoms, 128 k-points, 1,024-point k-mesh for the density of states): 11 s on 16 vCPUs (AMD EPYC).", "Together these used 28 vCPU-minutes."]}}